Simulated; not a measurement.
{"formula": "Zn2Ti3O8", "space_group": "P6_3mc", "property": "Pockels effect", "method": {"name": "r²SCAN perturbation theory for χ⁽²⁾, the Raman tensors, the Born charges and the vibrations at Γ, in a clamped cell at 0 K and at low optical frequency", "program": "The DFT code, with our own scripts for combining those by Veithen, Gonze and Ghosez's formula", "known_error": "In our tests of χ⁽²⁾, from which the electrons' part follows, on 17 crystals with gaps over 1.5 eV in r²SCAN, a main entry was typically 15% from the one measured with infrared light and at worst 3 times it, in NaNO₂, and small entries were far rougher."}, "notes": ["The electrons' response keeps r²SCAN's own gap, which is about 2.7 eV on its k-mesh, though a mesh can miss the band edges. The electrons' part of r doesn't rest on the vibrations, and is given for its own best directions.", "r²SCAN can make the gap of an oxide of Zn far too narrow and the electrons' response too large, as in our tests it made ZnO's d₃₃ three times what Zu et al. (arXiv:2304.14532) measured.", "The remaining notes are on the crystal's structure and ground state.", "The gap in r²SCAN is typically 20 to 30% too narrow, by our tests."], "values": {"largest_r_pm_per_V": null, "largest_n3r_pm_per_V": null, "largest_n3r_over_the_permittivity_along_the_field_pm_per_V": null, "largest_electrons_part_pm_per_V": 1.04, "refractive_indices_for_light_polarised": {"across c": 2.412, "along c": 2.027}}, "structure": {"cell": {"a": 5.916, "c": 9.337}, "sites": [["Zn", "2b", "1/3", "2/3", 0], ["Zn", "2b", "1/3", "2/3", 0.388], ["Ti", "6c", 0.1624, 0.8376, 0.6741], ["O", "2a", 0, 0, 0.0665], ["O", "2b", "1/3", "2/3", 0.7851], ["O", "6c", 0.1622, 0.8378, 0.2737], ["O", "6c", 0.4824, 0.5176, 0.5518]], "relaxed_in": "r²SCAN", "starting_structure": "a calculated one from the Materials Project"}, "ground_state": {"method": "r²SCAN", "program": "dft", "energy_above_hull_meV_per_atom": 42, "magnetic_order": "none"}, "notes_on_the_results": {"notes": ["No r is given. A vibration at Γ is imaginary, at 65i cm⁻¹, so in r²SCAN the crystal would distort, unless zero-point motion or heat holds it. The ions' response is given only at a minimum. That vibration's kinetic energy is 98% Ti. Moving the atoms along the vibration at 65i cm⁻¹ would lower the space group to P31c.", "The remaining notes are on the crystal's structure and ground state.", "The crystal lies 42 meV per atom above another structure of this formula, one from the Materials Project in space group P4_332."]}, "run_times": {"this_property": ["r²SCAN DFPT Raman tensors and χ⁽²⁾ with their ground state (26 atoms, 48 k-points, 75-point k-mesh for the density and further k-points of its own for the field's response): 3.9 min on 16 vCPUs (Intel Xeon).", "r²SCAN DFPT Γ-point phonons, permittivity and Born charges with their ground state (26 atoms, 75 k-points, further k-points of its own for the field's response): 7 s on one H100 GPU.", "Together these used 62 vCPU-minutes and 7 s of an H100."]}}